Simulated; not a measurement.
{"formula": "NbIr4Zn3", "space_group": "P4/mmm", "property": "Mössbauer parameters", "of": {"nucleus": "193Ir"}, "method": {"name": "r²SCAN", "program": "dft", "known_error": "These runs use's own PAW data, which differ from the ground state's."}, "notes": ["Spin–orbit coupling is left out, which can move the gradients at and beside Ir. In our tests it moved some heavy elements' by next to nothing, and Bi's in Bi₂Se₃ by over half."], "structure": {"cell": {"a": 4.296, "c": 6.142}, "sites": [["Nb", "1a", 0, 0, 0], ["Ir", "4i", 0, 0.5, 0.2559], ["Zn", "1b", 0, 0, 0.5], ["Zn", "1c", 0.5, 0.5, 0], ["Zn", "1d", 0.5, 0.5, 0.5]], "relaxed_in": "r²SCAN", "starting_structure": "a calculated one from the Alexandria database"}, "values": {"sites": {"Ir": {"isomer_shift_mm_per_s": -0.52, "quadrupole_splitting_mm_per_s": -0.59, "Vzz_1e21_V_per_m2": -3.75, "asymmetry": 0.29, "Vzz_axis": "at right angles to c"}}}, "ground_state": {"method": "r²SCAN", "program": "dft", "energy_above_hull_meV_per_atom": 50, "magnetic_order": "none"}, "notes_on_the_results": {"notes": ["The parameters are for atoms at rest. Velocities are for the γ ray of 73 keV. The splitting has the sign of eQVzz, for the ground level's tabulated quadrupole moment Q of +751 mb (Stone, IAEA, INDC(NDS)-0833, 2021).", "At Ir, a coarser mesh of k-points changes the quadrupole splitting by 0.05 mm/s.", "By Löwdin's projections in the DFT code, Ir's d orbitals hold 8.27 electrons, and dxy + dx²−y² − (dxz + dyz)/2 − dz² is −0.11, with z along the axis of Vzz. These counts move charge from anions to cations, so they compare only between sites with like neighbours, and to about 0.03 electron. A positive imbalance makes Vzz more positive, but uneven p orbitals, which aren't counted, often outweigh it.", "The isomer shift is against Ir metal, from the density at the nucleus by a straight line that is fitted to the measured shifts of 7 sites. So few sites make the known error itself unsure, and five of them are complex ions, which we calculated in salts of our own choice."]}, "run_times": {"this_property": ["r²SCAN single point with electric field gradients (8 atoms, 3,528 k-points): 3.4 min on 4 vCPUs (Intel Xeon).", "r²SCAN single point with electric field gradients on a coarser k-mesh as a check (8 atoms, 1,694 k-points): 43 s on 4 vCPUs (Intel Xeon).", "r²SCAN single point (8 atoms, 768 k-points): 29 s on 4 vCPUs (Intel Xeon).", "Together these used 19 vCPU-minutes."]}}